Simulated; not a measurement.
{"formula": "CaPd6Ga12", "space_group": "R-3m", "property": "optical response and colour of a metal", "method": {"name": "r²SCAN", "program": "dft", "known_error": "In our tests on 21 metals, its reflectance near 633 nm missed the measured one by 4 percentage points in the median, but by 19 to 28 in copper, TiN and AuAl₂, and in an earlier test by 38 in VN."}, "notes": ["The spectrum is that of independent particles, without local fields or spin–orbit coupling. The free electrons' damping isn't calculated, but taken as 0.1 eV. The transitions between bands are smeared by 0.1 eV, and their lifetimes, which would smooth peaks and dips, are left out.", "A reflectance is a flat surface's at normal incidence, and the colour is that of its mirror reflection in daylight. They and ε are means over polarisations. The film is free-standing and has that mean ε, and the sunlight is AM1.5G. The sphere is far smaller than the wavelength, and a value for a range is a mean over photon energy.", "The lowest plasmon is taken as the first energy at which ε₁ rises through zero with an ε₂ under 2, or under 5 if that zero is sharp. The strongest peak of energy loss can lie far higher. Over 8 eV ε₁ often grazes zero, so the plasmon can be many eV wide, and another zero could have counted. Its energy hasn't been tested against measurement."], "values": {"unscreened_plasma_energy_of_free_electrons_eV": 2.85, "least_unscreened_plasma_energy_over_polarisations_eV": 2.78, "polarisation_of_plasmon_and_onset": "none, as they are those of the mean ε", "lowest_plasmon_eV": 14.52, "interband_onset_eV": null, "reflectance_percent": {"450 nm": 67, "550 nm": 64, "633 nm": 65, "650 nm": 65}, "permittivity_at_633_nm": {"ε1": -7.7, "ε2": 32}, "interband_ε2": {"0.5 eV": 76, "0.75 eV": 56, "1 eV": 57, "1.25 eV": 46, "1.5 eV": 36, "2 eV": 31, "3 eV": 13, "5 eV": 6.4}, "plasmonic_quality_−ε1/ε2_at_633_nm": 0.24, "colour_CIELAB": {"L*": 84, "a*": 1, "b*": -1, "C*": 2}, "sunlight_absorbed_by_an_opaque_piece_percent": 35, "daylight_through_a_10_nm_film_percent": 15, "width_of_hyperbolic_range_eV": 0.0, "absorption_of_a_small_sphere_in_water_um2_per_um3": {"400 to 700 nm": 12, "700 to 1350 nm": 3.5}, "mean_interband_ε2_from_800_to_2500_nm": 52}, "structure": {"cell": {"a": 11.259, "c": 8.846}, "sites": [["Ca", "3a", 0, 0, 0], ["Pd", "18h", 0.1419, 0.8581, 0.5693], ["Ga", "18g", 0.3893, 0, 0.5], ["Ga", "18h", 0.0838, 0.9162, 0.3109]], "relaxed_in": "r²SCAN", "starting_structure": "a calculated one from the Alexandria database"}, "ground_state": {"method": "r²SCAN", "program": "dft", "energy_above_hull_meV_per_atom": 51, "magnetic_order": "none"}, "notes_on_the_results": {"notes": ["The free electrons' plasma energy is 2.85 eV (2.8 across c and 3.0 along c). The mean ε₁ first rises through zero at 0.61 eV, but with an ε₂ of 67 that is too damped to count as a plasmon. The lowest zero that is sharp, or has little loss, is the plasmon at 14.52 eV.", "The mean ε₂ of the transitions between bands is already over 1 at 0.3 eV, the lowest energy that is looked at, so no onset is given. A clear window, in which it stays under 1 just above the plasmon, is looked for only where the plasmon lies under 5 eV.", "At 633 nm, depending on the polarisation, it reflects 67% across c and 62% along c, a contrast of 6 points by the unrounded values.", "The absorption of a small sphere of it in water has no strong, clear peak between 0.5 and 5 eV, but rises to 84 μm² per μm³ by 5 eV. The sphere's plasmon needs ε₁ near −3.5 and a small ε₂.", "From 0.50 eV to 0.71 eV, ε₁ is negative for one polarisation and positive for another, and that is the widest of several such stretches. But to count as hyperbolic it has to be larger in size than ε₂ in both, and no such range is 0.05 eV wide. Within that stretch it comes nearest at 0.67 eV, where ε is 8.9 + 70i across c and −5.9 + 45i along c."]}, "run_times": {"this_property": ["r²SCAN single point with independent-particle optics (19 atoms, 6×6×6 k-mesh, 268 bands, k·p interpolation between the k-points): 99 s on 16 vCPUs (Intel Xeon)."]}}